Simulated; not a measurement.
{"formula": "K2AuOH", "space_group": "P2_1/m", "property": "band gap", "method": {"name": "HSE06, without phonons or spin–orbit coupling, but for the values that name the coupling", "program": "dft", "known_error": "In our tests on 150 semiconductors to which it gave 1 to 4 eV, HSE06 missed the measured gap by 0.3 eV on average, and was up to about 1 eV too narrow in ionic ones."}, "notes": ["HSE06's band edges were sought on its k-mesh, at points where the ground state's bands lie at or near their edges, and where its own levels pointed to a narrower gap. So a place that symmetry doesn't fix is usually taken from those bands, and is only rough.", "The change that spin–orbit coupling makes to the gap is from HSE06 made self-consistent with it.", "Coordinates of k are in the reciprocal axes of the conventional cell."], "values": {"band_gap_eV": 2.73, "gap_type": "indirect", "valence_top_at": "zone-boundary point k = (0.5, 0.5, 0)", "conduction_bottom_at": "near k = (0.55, 0, −0.34)", "least_direct_gap_eV": 3.16, "least_direct_gap_at": "near k = (0.03, 0.48, 0.46)", "band_gap_with_spin_orbit_eV": 2.69, "least_direct_gap_with_spin_orbit_eV": 3.08}, "structure": {"cell": {"a": 6.792, "b": 4.125, "c": 8.715, "beta": 108.63}, "sites": [["K", "2e", 0.1985, 0.25, 0.3784], ["K", "2e", 0.2069, 0.25, 0.9669], ["Au", "2e", 0.668, 0.25, 0.2977], ["O", "2e", 0.8117, 0.25, 0.8289], ["H", "2e", 0.6614, 0.25, 0.7888]], "relaxed_in": "r²SCAN", "starting_structure": "a calculated one, made by putting other elements into a structure from the Materials Project or the Crystallography Open Database and relaxing it with the learned potential PET-OMat"}, "ground_state": {"method": "r²SCAN", "program": "dft", "energy_above_hull_meV_per_atom": 30, "band_gap_eV": 2.54, "band_gap_with_spin_orbit_eV": 2.46, "magnetic_order": "none"}, "run_times": {"this_property": ["HSE06 single point with band energies, 2 runs (10 atoms): 9 s (50 k-points, bands at 7 k-points) and 12 s (18 k-points, bands at 3 k-points) on 16 vCPUs.", "HSE06+SOC single point with band energies (10 atoms, 18 k-points, bands at 3 k-points): 57 s on 16 vCPUs (Intel Xeon).", "Together these used 21 vCPU-minutes."]}}